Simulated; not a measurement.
{"formula": "Hf3Pd2PtGa3", "space_group": "P-6", "property": "relaxed structure and formation energy", "method": {"name": "r²SCAN", "program": "dft", "known_error": "On alloys and other crystals with few anions or none in our tests, it missed measured formation enthalpies by 0.05 eV per atom and volumes by 1.5% on average. Its competing phases and elements may have used any of our builds. Put on one zero, their energies agreed within 0.13 meV per atom in nine of ten, but about one magnetic run in fifty ended in another state."}, "notes": ["A learned potential took the relaxation's first steps, and DFT finished it. No distortion of lower symmetry was looked for, except any that an order of spins or orbitals brings, so the crystal may be unstable against one.", "The values with spin–orbit coupling rest on a further run, with no atom moved. All the others leave it out.", "The hull is built from a list of measured and predicted phases of these elements, in the same method. Most of those were relaxed by a learned potential and then loosely by DFT, which in a few left the potential's cell as it was.", "In our tests the cohesive energies of 22 transition metals missed by 0.4 eV per atom on average, and a compound carries its elements' errors in proportion.", "The states at the Fermi level are averaged over about 0.1 eV.", "A label such as Hf1 counts that element's sites, in the structure's order.", "Our list of phases has no other structure of this formula, so none was compared.", "The relaxed crystal is itself among the listed phases, one from the Materials Project."], "structure": {"cell": {"a": 7.145, "c": 6.956}, "sites": [["Hf", "3j", 0.0223, 0.4104, 0], ["Hf", "3k", 0.4142, 0.0274, 0.5], ["Pd", "1a", 0, 0, 0], ["Pd", "1b", 0, 0, 0.5], ["Pd", "2h", "1/3", "2/3", 0.2842], ["Pt", "2i", "2/3", "1/3", 0.2158], ["Ga", "6l", 0.004, 0.7348, 0.2501]], "relaxed_in": "r²SCAN", "before_relaxation": {"source": "a calculated one from the Materials Project", "space_group": "P-6", "cell": {"a": 7.183, "c": 6.985}, "sites": [["Hf", "3j", 0.0232, 0.4121, 0], ["Hf", "3k", 0.4129, 0.0244, 0.5], ["Pd", "1a", 0, 0, 0], ["Pd", "1b", 0, 0, 0.5], ["Pd", "2h", "1/3", "2/3", 0.2849], ["Pt", "2i", "2/3", "1/3", 0.2153], ["Ga", "6l", 0.0007, 0.735, 0.2499]]}}, "values": {"formation_energy_eV_per_atom": -0.857, "energy_above_hull_meV_per_atom": 0, "cohesive_energy_eV_per_atom": 5.47, "band_gap_eV": 0.0, "states_at_fermi_level_per_eV_per_atom": 0.36, "unenhanced_sommerfeld_coefficient_mJ_per_K2_per_mol_of_atoms": 0.86, "density_g_per_cm3": 12.44, "volume_Å3_per_atom": 17.09, "magnetic_order": "none", "formation_energy_with_spin_orbit_eV_per_atom": -0.859, "band_gap_with_spin_orbit_eV": 0.0, "states_at_fermi_level_with_spin_orbit_per_eV_per_atom": 0.36, "dimensions_of_bonding": 3, "is_polar": false, "nearest_neighbours_Å": {"Pd–Ga": 2.58, "Pt–Ga": 2.68, "Hf–Pt": 2.76, "Hf–Pd": 2.78}, "neighbours": {"Hf1": "2 Pt at 2.76 Å, 3 Pd (2 at 2.85 and 1 at 2.86 Å), 6 Ga (2 at 2.95, 2 at 2.97 and 2 at 3.16 Å) and 4 Hf (2 at 3.49 and 2 at 3.56 Å)", "Hf2": "3 Pd (2 at 2.78 and 1 at 2.87 Å), 2 Pt at 2.83 Å, 6 Ga (2 at 2.95, 2 at 3.00 and 2 at 3.14 Å) and 4 Hf (2 at 3.49 and 2 at 3.50 Å)", "Pd1 and Pd2": "6 Ga at 2.58 Å and 3 Hf at 2.86 to 2.87 Å", "Pd3": "3 Ga at 2.64 Å, 6 Hf (3 at 2.78 and 3 at 2.85 Å) and 1 Pd at 3.00 Å", "Pt": "3 Ga at 2.68 Å, 6 Hf (3 at 2.76 and 3 at 2.83 Å) and 1 Pt at 3.00 Å", "Ga": "3 Pd (2 at 2.58 and 1 at 2.64 Å), 1 Pt at 2.68 Å and 6 Hf at 2.95 to 3.16 Å"}, "shortest_distances_of_other_pairs_Å": {"Ga–Ga": 3.31}, "lowest_mixture_of_other_formulas": [{"formula": "HfPdGa", "space_group": "P-62c", "share_of_atoms": 0.667, "formation_energy_eV_per_atom": -0.749, "structure_is_from": "the Materials Project"}, {"formula": "HfPtGa", "space_group": "P-62c", "share_of_atoms": 0.333, "formation_energy_eV_per_atom": -1.044, "structure_is_from": "the Materials Project"}], "energy_above_that_mixture_meV_per_atom": -10}, "notes_on_the_results": {"notes": ["The formation energy is relative to hcp Hf, fcc Pd (ferromagnetic in r²SCAN, unlike the real metal; the moments lower that metal by about 10 meV per Pd atom), fcc Pt and α-Ga.", "No lower state came from starting with parallel spins."]}, "run_times": {"relaxation_and_ground_state": ["The learned potential PET-MAD, first guess at the structure, which DFT may not use (18 atoms): 11 s on 4 vCPUs (AMD EPYC).", "r²SCAN single point, 5 runs (18 atoms): from 14 s (5×5×5 k-mesh, light settings) to 76 s (4×4×4 k-mesh, spin-polarised) on 4 vCPUs, summing to 4.5 min.", "r²SCAN relaxation (18 atoms, 162 k-points, 6 steps): 85 s on 4 vCPUs (AMD EPYC 9R45).", "r²SCAN single point with band energies (18 atoms, 6×6×6 k-mesh, bands at 106 k-points): 2.5 min on 4 vCPUs (Intel Xeon 6975P-C).", "r²SCAN single point with density of states (18 atoms, 80 k-points, 640-point k-mesh for the density of states): 84 s on 4 vCPUs (Intel Xeon 6975P-C).", "r²SCAN+SOC single point with density of states (18 atoms, 80 k-points, 640-point k-mesh for the density of states): 95 s on 16 vCPUs (AMD EPYC).", "Together these used 65 vCPU-minutes."]}}